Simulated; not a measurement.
{"formula": "ZnGaAl3", "space_group": "P2_1/m", "property": "optical response and colour of a metal", "method": {"name": "r²SCAN", "program": "dft", "known_error": "In our tests on 21 metals, its reflectance near 633 nm missed the measured one by 4 percentage points in the median, but by 19 to 28 in copper, TiN and AuAl₂, and in an earlier test by 38 in VN."}, "notes": ["The spectrum is that of independent particles, without local fields or spin–orbit coupling. The free electrons' damping isn't calculated, but taken as 0.1 eV. The transitions between bands are smeared by 0.1 eV, and their lifetimes, which would smooth peaks and dips, are left out.", "A reflectance is a flat surface's at normal incidence, and the colour is that of its mirror reflection in daylight. They and ε are means over polarisations. The film is free-standing and has that mean ε, and the sunlight is AM1.5G. The sphere is far smaller than the wavelength, and a value for a range is a mean over photon energy.", "The lowest plasmon is taken as the first energy at which ε₁ rises through zero with an ε₂ under 2, or under 5 if that zero is sharp. The strongest peak of energy loss can lie far higher. Over 8 eV ε₁ often grazes zero, so the plasmon can be many eV wide, and another zero could have counted. Its energy hasn't been tested against measurement."], "values": {"unscreened_plasma_energy_of_free_electrons_eV": 9.82, "least_unscreened_plasma_energy_over_polarisations_eV": 8.65, "polarisation_of_plasmon_and_onset": "in the direction in which the crystal conducts best", "lowest_plasmon_eV": 14.68, "interband_onset_eV": null, "reflectance_percent": {"450 nm": 91, "550 nm": 92, "633 nm": 92, "650 nm": 92}, "permittivity_at_633_nm": {"ε1": -54, "ε2": 18}, "interband_ε2": {"0.5 eV": 234, "0.75 eV": 153, "1 eV": 94, "1.25 eV": 51, "1.5 eV": 34, "2 eV": 16, "3 eV": 5.6, "5 eV": 1.3}, "plasmonic_quality_−ε1/ε2_at_633_nm": 3.1, "colour_CIELAB": {"L*": 97, "a*": 0, "b*": 0, "C*": 0}, "sunlight_absorbed_by_an_opaque_piece_percent": 8, "daylight_through_a_10_nm_film_percent": 10, "width_of_hyperbolic_range_eV": 0.0, "absorption_of_a_small_sphere_in_water_um2_per_um3": {"400 to 700 nm": 2.5, "700 to 1350 nm": 0.57}, "mean_interband_ε2_from_800_to_2500_nm": 103}, "structure": {"cell": {"a": 4.797, "b": 5.675, "c": 6.467, "beta": 111.45}, "sites": [["Zn", "2e", 0.0026, 0.25, 0.0035], ["Ga", "2e", 0.3888, 0.25, 0.7738], ["Al", "2e", 0.6162, 0.25, 0.2334], ["Al", "4f", 0.1867, -0.0003, 0.3737]], "relaxed_in": "r²SCAN", "starting_structure": "a calculated one from the Alexandria database"}, "ground_state": {"method": "r²SCAN", "program": "dft", "energy_above_hull_meV_per_atom": 94, "magnetic_order": "none"}, "notes_on_the_results": {"notes": ["The free electrons' plasma energy is 9.82 eV (10.6 along a, 10.2 along b and 8.6 perpendicular to the ab plane). The plasmon is given for light polarised in the direction in which the crystal conducts best. With the transitions between bands, the lowest plasmon lies at 14.68 eV, where that polarisation's ε₁ rises through zero and ε₂, with the free electrons' part, is 0.17.", "For light polarised in the direction in which the crystal conducts best, the ε₂ of the transitions between bands is already over 1 at 0.3 eV, the lowest energy that is looked at, so no onset is given. But it falls under 1 higher up. Counting only energies below 5 eV, it stays there longest from 4.73 eV, and that stretch lasts up to 19 eV, as far as is looked. A clear window, in which it stays under 1 just above the plasmon, is looked for only where the plasmon lies under 5 eV.", "At 633 nm, depending on the polarisation, the reflectance runs from 89 to 95%, a contrast of 6 points.", "The absorption of a small sphere of it in water has no strong, clear peak between 0.5 and 5 eV, but rises to 29 μm² per μm³ by 5 eV. The sphere's plasmon needs ε₁ near −3.5 and a small ε₂.", "The remaining notes are on the crystal's structure and ground state.", "The crystal's structure is within 0.1 Å of space group Cmcm."]}, "run_times": {"this_property": ["r²SCAN single point with independent-particle optics (10 atoms, 350 k-points, 86 bands, k·p interpolation between the k-points): 3.0 min on 4 vCPUs (AMD EPYC)."]}}